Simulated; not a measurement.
{"material": "amorphous Ge₆₇Zr₂₂Ta₁₁ oxide", "family": "optical oxide films and glasses", "design": {"base": "Ge", "second": "Ta", "second_percent": 11, "third": "Zr", "third_percent": 22, "fourth": null, "fourth_percent": 0}, "nominal_atomic_percent": {"Ge": 21.93, "O": 67.27, "Ta": 3.6, "Zr": 7.2}, "method": "One cell of this glass, which learned potentials quenched from the melt and DFT then relaxed. One cell's values scatter about the glass's. Springs kept the hot anions from pairing. So fast a quench leaves more disorder than a real glass has, and the composition may really crystallise or unmix. VASP then calculated the cells in r²SCAN+rVV10 at one k-point, without spin. A cell counts as relaxed if no force is over 0.15 eV/Å. A learned potential proposes how the ions follow a strain or a field, and directions in which it slides are pinned. That can leave one cell's modulus a fifth too high. The moduli are Voigt's averages, an upper bound. Neighbours are counted within 1.32 times the cation's usual distance to its three nearest anions, and their means are over the cations. The mean bond length averages each kind of bond's median. The formation energy is from the elements' crystals and molecules, whose runs had their own cutoff and k-meshes, with no correction. The electrons' responses are plain r²SCAN's. The spectrum is of independent electrons on a finer mesh, with the empty bands raised by HSE06's shift. Tauc's line is fitted where α is 30,000 to 200,000 per cm, and no gap is given where it ends well below the cells' lowest transitions. The index is at 633 nm, from ε∞ in a finite field, with that spectrum's dispersion.", "check_against_measurements": {"summary": "Against measurements on dense films and bulk glasses of oxides and oxynitrides, this method's mean error, and its root-mean-square error in a change, were: density 1% low and 5% (45 cases); Young's modulus 18% low and 21% (29 cases); index 1% high and 3% (34 cases); dielectric constant κ 3% low and 37% (76 cases); Tauc gap 13% low and 23% (31 cases, and 1 with no value). Over amorphous materials of all sorts, they were 1% high and 2% for 50 bond lengths, and 1% high and 13% for 53 coordination numbers. No formation energy or thermal conductivity was compared.", "properties": {"density": {"bar": "met", "least_change_taken_as_resolved": "12%"}, "Young's modulus": {"bar": "missed, with an error in a change of 21% (23% among films), against a bar of 11% and 64% for predicting no change", "least_change_taken_as_resolved": "26%"}, "refractive index": {"bar": "missed, with an error in a change of 4.1% among films, against a bar of 3.5% and 19% for predicting no change", "least_change_taken_as_resolved": "7%"}, "dielectric constant κ": {"bar": "missed, with an error in a change of 37% (45% among films), against a bar of 15% and 90% for predicting no change", "least_change_taken_as_resolved": "57%"}, "Tauc gap": {"bar": "missed, with an error in a change of 23%, against a bar of 9% and 39% for predicting no change", "least_change_taken_as_resolved": "26%"}, "mean bond length": {"bar": "missed, with an error in a change of 2.7% among films, against a bar of 2% and 22% for predicting no change", "least_change_taken_as_resolved": "4%"}, "mean coordination number": {"bar": "missed, with an error in a change of 13% (15% among films), against a bar of 10% and 69% for predicting no change", "least_change_taken_as_resolved": "17%"}}}, "atoms_in_the_cell": {"Ge": 22, "O": 68, "Ta": 4, "Zr": 7}, "density_g_per_cm3": 4.608, "youngs_modulus_gpa": 57.212, "mean_coordination": 4.515, "mean_bond_length_angstrom": 1.846, "formation_energy_ev_per_atom": -2.267, "static_dielectric_constant": 10.533, "refractive_index": 1.829, "tauc_gap_ev": 5.084, "bulk_modulus_gpa": 44.926, "shear_modulus_gpa": 22.214, "electronic_dielectric_constant": 3.253, "hse06_gap_between_levels_at_gamma_ev": 4.733, "failures": [], "structure_from_the_learned_potential": {"cubic_cell_side_angstrom": 11.421, "positions_angstrom": {"Ge": [[7.412, 1.208, 3.084], [2.025, 11.223, 6.979], [7.156, 5.866, 5.12], [3.388, 8.596, 0.272], [8.668, 9.36, 7.21], [9.967, 6.832, 6.272], [6.739, 0.184, 0.201], [6.255, 4.754, 10.124], [1.509, 5.052, 1.145], [9.149, 2.205, 0.384], [3.467, 2.563, 1.656], [4.134, 5.687, 5.761], [0.529, 8.722, 2.225], [10.638, 0.623, 2.597], [4.904, 10.221, 7.416], [2.502, 9.657, 4.357], [6.464, 8.7, 1.499], [2.967, 1.33, 4.473], [6.529, 9.995, 4.738], [0.187, 3.358, 3.82], [10.078, 5.092, 11.151], [3.704, 3.39, 8.685]], "O": [[0.975, 8.927, 3.878], [5.167, 2.988, 1.675], [3.242, 7.4, 10.447], [8.422, 0.668, 11.358], [2.281, 9.736, 6.091], [0.457, 4.579, 2.51], [10.938, 5.632, 7.078], [4.499, 4.694, 9.657], [4.924, 8.701, 8.206], [9.321, 5.11, 1.272], [1.163, 3.745, 5.177], [2.909, 6.185, 4.646], [3.867, 6.143, 7.386], [6.924, 0.232, 4.491], [7.792, 5.517, 3.481], [7.103, 1.916, 6.693], [8.009, 8.946, 8.769], [7.649, 7.595, 0.902], [2.467, 6.382, 1.721], [1.563, 10.897, 10.502], [6.428, 6.434, 9.644], [10.114, 8.362, 7.079], [0.513, 11.321, 7.755], [10.715, 2.485, 7.324], [10.329, 6.926, 4.596], [8.077, 2.648, 1.744], [10.023, 3.996, 4.073], [9.327, 10.969, 7.04], [10.68, 1.429, 1.009], [8.221, 6.536, 6.312], [2.581, 3.752, 0.733], [2.739, 2.607, 3.274], [5.004, 10.025, 5.665], [2.603, 11.255, 3.651], [6.784, 4.375, 5.886], [0.425, 5.261, 11.212], [5.278, 5.38, 2.72], [5.748, 0.907, 10.378], [3.442, 11.098, 8.064], [1.869, 9.011, 1.095], [9.421, 6.333, 10.144], [6.895, 9.845, 0.178], [4.176, 9.976, 11.043], [10.091, 9.285, 10.819], [0.248, 1.592, 3.608], [3.738, 8.714, 3.649], [3.194, 2.106, 9.685], [6.151, 11.248, 8.002], [2.081, 1.276, 6.006], [3.283, 1.027, 0.928], [2.24, 4.018, 8.007], [6.588, 9.063, 3.216], [4.976, 2.64, 7.678], [5.536, 6.637, 5.067], [6.74, 2.756, 3.79], [8.465, 1.275, 8.792], [10.687, 0.828, 9.866], [9.664, 3.41, 10.663], [10.931, 7.382, 1.938], [7.614, 9.147, 5.816], [4.617, 1.418, 4.979], [6.346, 0.466, 1.88], [9.044, 0.475, 3.19], [6.714, 4.744, 0.392], [6.937, 3.354, 9.412], [11.203, 10.468, 1.926], [4.249, 3.974, 5.54], [4.799, 7.994, 1.316]], "Ta": [[5.778, 2.774, 5.666], [6.555, 4.177, 2.169], [10.251, 0.844, 8.066], [6.695, 1.605, 8.528]], "Zr": [[8.536, 8.086, 10.501], [4.549, 6.988, 9.008], [3.885, 6.826, 3.055], [0.563, 3.99, 7.007], [11.185, 10.873, 11.16], [3.356, 0.318, 10.503], [9.95, 5.776, 3.034]]}}, "structure_relaxed_by_dft": {"cubic_cell_side_angstrom": 11.341, "positions_angstrom": {"Ge": [[7.36, 1.18, 3.019], [2.016, 11.173, 6.951], [7.085, 5.86, 5.11], [3.355, 8.548, 0.293], [8.571, 9.334, 7.172], [9.891, 6.824, 6.256], [6.695, 0.111, 0.167], [6.261, 4.77, 10.046], [1.5, 5.068, 1.114], [9.13, 2.11, 0.354], [3.445, 2.572, 1.609], [4.071, 5.632, 5.718], [0.533, 8.618, 2.235], [10.572, 0.569, 2.616], [4.885, 10.171, 7.357], [2.509, 9.598, 4.338], [6.447, 8.579, 1.488], [2.884, 1.368, 4.431], [6.467, 9.92, 4.685], [0.192, 3.346, 3.785], [9.983, 5.028, 11.074], [3.689, 3.395, 8.637]], "O": [[1.004, 8.79, 3.886], [5.158, 2.929, 1.664], [3.16, 7.359, 10.384], [8.387, 0.57, 11.287], [2.288, 9.678, 6.077], [0.44, 4.547, 2.46], [10.879, 5.636, 7.053], [4.5, 4.693, 9.608], [4.869, 8.671, 8.184], [9.213, 5.011, 1.276], [1.186, 3.755, 5.13], [2.838, 6.198, 4.634], [3.867, 6.095, 7.349], [6.831, 0.248, 4.451], [7.72, 5.492, 3.471], [7.085, 1.915, 6.632], [7.89, 8.923, 8.719], [7.664, 7.477, 0.94], [2.404, 6.428, 1.73], [1.612, 10.753, 10.31], [6.408, 6.475, 9.623], [10.035, 8.35, 7.073], [0.496, 11.214, 7.712], [10.651, 2.483, 7.285], [10.209, 6.933, 4.568], [8.036, 2.557, 1.719], [9.946, 3.986, 4.07], [9.23, 10.943, 6.982], [10.657, 1.379, 1.027], [8.148, 6.485, 6.332], [2.647, 3.832, 0.694], [2.651, 2.629, 3.207], [4.936, 9.95, 5.608], [2.495, 11.202, 3.63], [6.684, 4.369, 5.873], [0.407, 5.245, 11.101], [5.221, 5.316, 2.703], [5.709, 0.886, 10.279], [3.455, 11.084, 8.018], [1.812, 9.01, 1.057], [9.308, 6.242, 10.045], [6.879, 9.689, 0.13], [4.208, 9.919, 11.029], [10.052, 9.166, 10.723], [0.21, 1.564, 3.661], [3.758, 8.72, 3.558], [3.157, 2.131, 9.649], [6.182, 11.159, 7.902], [2.048, 1.325, 6.0], [3.202, 1.026, 0.91], [2.244, 4.049, 7.953], [6.591, 8.937, 3.202], [4.938, 2.62, 7.618], [5.461, 6.62, 5.015], [6.718, 2.746, 3.76], [8.418, 1.295, 8.786], [10.622, 0.776, 9.85], [9.628, 3.341, 10.566], [10.846, 7.295, 1.897], [7.55, 9.07, 5.764], [4.549, 1.402, 4.899], [6.278, 0.382, 1.844], [8.962, 0.381, 3.158], [6.687, 4.709, 0.387], [6.932, 3.381, 9.31], [11.113, 10.337, 1.942], [4.181, 3.926, 5.45], [4.783, 7.88, 1.285]], "Ta": [[5.74, 2.738, 5.597], [6.542, 4.147, 2.163], [10.185, 0.849, 8.04], [6.656, 1.617, 8.464]], "Zr": [[8.453, 8.014, 10.416], [4.501, 6.959, 8.976], [3.872, 6.794, 3.056], [0.569, 3.988, 6.957], [11.198, 10.712, 11.093], [3.363, 0.312, 10.403], [9.855, 5.756, 3.014]]}}, "run_times": ["melt and quench on the learned potential PET-MAD-S 1.6 (with VASP's single points, to correct its pressure), 6 runs (97 to 101 atoms): 6,823 to 13,607 s each on 4 vCPUs (AMD EPYC, Intel Xeon).", "r²SCAN+rVV10 relaxation in VASP, 6 runs (97 to 101 atoms): 485 to 2,442 s each on 16 vCPUs (AMD EPYC, Intel Xeon).", "r²SCAN response to a field in VASP, 4 runs (97 to 101 atoms): 1,902 to 3,336 s each on 16 vCPUs (AMD EPYC, Intel Xeon).", "r²SCAN+rVV10 force constants in VASP, 4 runs (97 to 101 atoms): 1,001 to 1,231 s each on 16 vCPUs (AMD EPYC, Intel Xeon).", "r²SCAN+rVV10 elastic constants in VASP, 6 runs (97 to 101 atoms): 1,698 to 3,103 s each on 16 vCPUs (AMD EPYC, Intel Xeon).", "HSE06 levels in VASP, 4 runs (97 to 101 atoms): 356 to 459 s each on 16 vCPUs (AMD EPYC).", "r²SCAN optical spectrum in VASP, 4 runs (97 to 101 atoms): 730 to 1,626 s each on 16 vCPUs (AMD EPYC, Intel Xeon)."]}